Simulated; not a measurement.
{"formula": "Ca3ScAl8", "space_group": "R3m", "property": "surface energy and work function", "of": {"face": "(0 0 0 1)", "terminations": ["Ca, with Al at 0.57 Å, Ca at 1.15 Å, 3 Al at 2.90 Å and Sc at 4.55 Å beneath it as cut", "3 Al, with Ca at 1.66 Å beneath it as cut"]}, "method": {"name": "r²SCAN on a slab", "program": "dft", "known_error": "In our r²SCAN tests, work functions were 0.2 eV too low on average and up to 0.7 (37 faces of 16 crystals), and five elements' mean surface energies within 21% of measurement; compounds' are untested."}, "notes": ["The surface stress is rough: in our test on one face of a metal, it went from 0.8 to 1.9 N/m with the mesh and the thickness.", "The cut breaks 33.6 Ca–Al (3.29 to 3.33 Å), 11.2 Al–Al (2.82 Å) and 3.7 Ca–Ca (3.41 Å) bonds per nm², for the two new faces together.", "The slab's two sides differ, so its energy and stress are their means, and any pair of numbers is in the order of the terminations.", "The slab is bare and stoichiometric. A learned potential (PET-OMat) chose its cut and starting positions, from which r²SCAN relaxed it, with its middle held. A reconstruction may have been missed, and no other thickness was tried."], "structure": {"cell": {"a": 5.566, "c": 27.252}, "sites": [["Ca", "3a", 0, 0, 0], ["Ca", "3a", 0, 0, 0.1253], ["Ca", "3a", 0, 0, 0.5008], ["Sc", "3a", 0, 0, 0.6256], ["Al", "3a", 0, 0, 0.3127], ["Al", "3a", 0, 0, 0.8128], ["Al", "9b", 0.1661, 0.8339, 0.8982], ["Al", "9b", 0.168, 0.832, 0.3941]], "relaxed_in": "r²SCAN", "starting_structure": "a calculated one from the Alexandria database", "slab": {"atoms": 24, "thickness_A": 18.2, "surface_cell": {"a": 5.57, "b": 5.57, "gamma": 120.0}}}, "values": {"mean_surface_energy_J_per_m2": 1.04, "work_function_eV": [2.76, 4.5], "mean_tensile_surface_stress_averaged_over_directions_N_per_m": 1.4, "outer_atoms_move_out_from_slab_middle_A": [{"Ca": 0.1}, {"Al": -0.01}]}, "ground_state": {"method": "r²SCAN", "program": "dft", "energy_above_hull_meV_per_atom": 27, "magnetic_order": "none"}, "notes_on_the_results": {"notes": ["Another cut of this face gives 1.02 J/m², as the mean of its two sides."]}, "run_times": {"this_property": ["The learned potential PET-OMat, first guess at the structure, which DFT may not use (12 atoms): 9 s on 4 vCPUs (Intel Xeon).", "The learned potential PET-OMat, screening and relaxations of candidate slabs, 3 runs (at most 112 atoms): from 49 s (1 face) to 6.1 min (12 faces) on 16 vCPUs, summing to 8.5 min.", "r²SCAN relaxation in a fixed cell, 6 runs (cell with vacuum): from 10 s (24 atoms, 49 k-points, 5 steps) to 2.3 min (48 atoms, 28 k-points, 5 steps) on 16 vCPUs, summing to 6.6 min.", "r²SCAN single point, 11 runs: from 21 s (24 atoms, 100 k-points, cell with vacuum) to 82 s (36 atoms, 60 k-points, cell with vacuum) on 16 vCPUs, summing to 9.3 min.", "Together these used 6.5 vCPU-hours.", "These runs were for 6 cuts of its faces together."]}}